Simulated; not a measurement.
{"formula": "Fe3F8·2H2O", "space_group": "P-1", "property": "dielectric response", "method": {"name": "r²SCAN+U (U = 2.5 eV on Fe) finite displacements for the vibrations and the Born charges, by forces and Berry phases, and HSE06 perturbation theory for the electronic permittivity, at 0 K, in its magnetic order", "program": "dft", "known_error": "In our tests of this method on magnetic insulators in which HSE06 gave a value, most of them with a U, the electronic permittivity was typically 5% from the measured one (12 crystals, whose mean errors reached 10%), and the static one typically 7% (15, many measured at room temperature, whose mean errors reached 21%), but no tested crystal was molecular or hydrogen-bonded."}, "notes": ["Perturbation theory here doesn't take r²SCAN with spin, so the electronic permittivity is HSE06's, on the same structure.", "Harmonic stretches of bonds to H lie several per cent above the real ones.", "Any group that turns in the real crystal, and would add to the static permittivity, is held here in one orientation.", "The indices and the reflectance, at normal incidence, hold well below the gap and above the vibrations, and the polarisability is by Clausius and Mossotti's relation. A single permittivity is a mean over directions, and the single index and the reflectance follow from the mean electronic permittivity. The principal indices are listed lowest first, and the birefringence is their spread.", "Tensors have x along a and y in the plane of a and b, and a Born tensor is that of the atom at its site's listed position, with a row for each direction of the field. An element's sites are numbered in the structure's order.", "The listed frequencies are harmonic, at Γ and transverse, with each degenerate set given once. Stability away from Γ wasn't calculated.", "The remaining notes are on the crystal's structure and ground state.", "The crystal's structure is within 0.1 Å of space group C2/m.", "In our tests on five chlorides and bromides, the gap in r²SCAN with a U was up to 1.5 eV too narrow. We have tested no fluoride, whose gap may be several eV too narrow.", "r²SCAN+U can choose the wrong magnetic order, or give one to a crystal that really has none.", "With a U, an order of the d orbitals can distort a crystal far more than it really does."], "caution": "Some of these results are doubtful; see the notes after them.", "values": {"static_permittivity": 6.8, "electronic_permittivity": 2.5, "ionic_permittivity": 4.3, "refractive_index": 1.58, "principal_refractive_indices": [1.541, 1.567, 1.632], "birefringence": 0.091, "reflectance_below_the_gap": 0.051, "electronic_polarisability_Å3_per_formula_unit": 14.7, "static_permittivity_tensor": [[6.76, -0.25, -0.05], [-0.25, 6.61, -0.06], [-0.05, -0.06, 7.02]], "electronic_permittivity_tensor": [[2.44, -0.06, 0.09], [-0.06, 2.45, -0.05], [0.09, -0.05, 2.61]], "born_charges_e": [{"site": "Fe1", "mean": 3.65, "tensor": [[3.83, -0.27, 0.04], [0.26, 3.7, 0.1], [-0.06, 0.16, 3.41]]}, {"site": "Fe2", "mean": 3.71, "tensor": [[3.72, 0.29, 0.15], [-0.31, 3.78, -0.04], [0.25, 0.01, 3.62]]}, {"site": "Fe3", "mean": 2.24, "tensor": [[2.2, -0.02, -0.11], [-0.04, 2.12, 0.09], [-0.1, 0.19, 2.41]]}, {"site": "O", "mean": -0.93, "tensor": [[-0.99, -0.08, -0.02], [-0.08, -0.99, -0.04], [-0.03, -0.1, -0.8]]}, {"site": "H1", "mean": 0.52, "tensor": [[0.76, -0.16, 0.11], [-0.09, 0.33, -0.07], [0.16, -0.09, 0.47]]}, {"site": "H2", "mean": 0.53, "tensor": [[0.32, -0.08, -0.07], [-0.16, 0.79, 0.12], [-0.11, 0.18, 0.48]]}, {"site": "F1", "mean": -1.21, "tensor": [[-1.09, 0.23, 0.23], [0.17, -0.76, -0.3], [0.21, -0.28, -1.79]]}, {"site": "F2", "mean": -1.24, "tensor": [[-1.52, 0.83, 0], [0.84, -1.55, 0], [0.01, 0.01, -0.65]]}, {"site": "F3", "mean": -1.26, "tensor": [[-1.59, -0.87, -0.01], [-0.87, -1.56, 0.01], [0.01, 0.02, -0.63]]}, {"site": "F4", "mean": -1.21, "tensor": [[-0.76, 0.13, -0.28], [0.24, -1.06, 0.21], [-0.3, 0.08, -1.81]]}], "infrared_active_frequencies_cm-1": [86, 112, 132, 144, 159, 169, 171, 190, 204, 205, 232, 256, 296, 315, 366, 376, 394, 471, 478, 501, 518, 531, 542, 703, 1648, 3587, 3647], "permittivity_that_each_adds": [0.0, 0.01, 0.03, 0.05, 0.37, 0.19, 0.14, 0.2, 0.36, 0.56, 0.48, 0.23, 0.13, 0.07, 0.04, 0.15, 0.01, 0.38, 0.15, 0.23, 0.31, 0.07, 0.1, 0.01, 0.01, 0.01, 0.01], "other_optical_frequencies_cm-1": [69, 121, 132, 160, 164, 193, 204, 255, 271, 300, 356, 367, 439, 475, 490, 610, 635, 673, 1685, 3582, 3642], "highest_polar_longitudinal_frequency_cm-1": 3674}, "structure": {"cell": {"a": 5.297, "b": 5.3, "c": 7.389, "alpha": 71.39, "beta": 71.06, "gamma": 89.12}, "sites": [["Fe", "1a", 0, 0, 0], ["Fe", "1e", 0.5, 0.5, 0], ["Fe", "1f", 0.5, 0, 0.5], ["O", "2i", 0.2507, 0.7531, 0.4428], ["H", "2i", 0.1084, 0.8192, 0.3895], ["H", "2i", 0.3149, 0.6068, 0.3929], ["F", "2i", 0.1636, 0.0643, 0.7126], ["F", "2i", 0.1728, 0.6738, 0.0612], ["F", "2i", 0.3035, 0.1938, 0.0023], ["F", "2i", 0.4347, 0.3437, 0.2873]], "relaxed_in": "r²SCAN+U (U = 2.5 eV on Fe)", "starting_structure": "a measured one from the Crystallography Open Database"}, "ground_state": {"method": "r²SCAN+U", "program": "dft", "energy_above_hull_meV_per_atom": 0, "magnetic_order": "ferrimagnetic", "kind_of_order_is_decided_in_this_method": false}, "notes_on_the_results": {"notes": ["Of the 4.30 that the ions add to the mean permittivity, 0.56 comes from the vibration at 205 cm⁻¹ (kinetic energy 68% F and 27% Fe), 0.48 from that at 232 cm⁻¹ (43% O, 37% F and 13% Fe) and 0.38 from that at 471 cm⁻¹ (70% F and 28% Fe). The lowest vibration that adds 0.1 or more is at 159 cm⁻¹ (45% F and 45% Fe), and adds 0.37. The polar vibrations' mean frequency, weighted by what each adds and taken over inverse squares, is 237 cm⁻¹. That leaves out those under 159 cm⁻¹, which together add only 0.08.", "The lowest optical vibration's kinetic energy is 91% F, and the highest one's 93% H.", "Where the gap without exact exchange is narrow or closed, as it is here, HSE06's electronic permittivity can be far off.", "The structure's symmetry forbids piezoelectricity.", "For comparison, the crystal was relaxed again and calculated wholly in PBEsol, with a U of 3.5 eV on Fe. Its volume there is 0.2% larger. Its gap on the k-mesh is then 0.73 eV. That gives a mean electronic permittivity of 3.06 and a static one of 7.98, with the lowest vibration at 81 cm⁻¹. That relaxation, and any run in PBEsol with phonons or Berry phases, count in this record's times, but not in its values.", "The remaining notes are on the crystal's structure and ground state.", "The crystal's relaxation began in space group C2/m with 17 atoms in the primitive cell, and didn't keep that symmetry.", "The magnetic order is undecided, since the lowest states are too close to rank with confidence."]}, "run_times": {"this_property": ["r²SCAN+U finite-difference Γ-point phonons with their ground state (17 atoms, 245 k-points, spin-polarised): 20 min on 16 vCPUs (AMD EPYC).", "r²SCAN+U single point with Berry-phase polarisation, 52 runs (17 atoms, 245 k-points, spin-polarised): 26 to 58 s each on 16 vCPUs (AMD EPYC), summing to 37 min.", "HSE06 single point (17 atoms, 48 k-points, spin-polarised): 5.4 min on 16 vCPUs (AMD EPYC).", "HSE06 DFPT permittivity and Born charges with their ground state (17 atoms, 48 k-points, further k-points of its own for the field's response, spin-polarised): 7.6 min on 32 vCPUs (AMD EPYC).", "PBEsol+U single point, 4 runs (17 atoms, spin-polarised): from 9 s (36 k-points, light settings) to 17 s (54 k-points) on 4 vCPUs (AMD EPYC), summing to 55 s.", "PBEsol+U single point, 2 runs (17 atoms, spin-polarised): 22 s (245 k-points) and 25 s (288 k-points) on 16 vCPUs (AMD EPYC).", "PBEsol+U search for the lowest filling of the orbitals, 2 runs (17 atoms, 18 k-points, spin-polarised, light settings): 13 to 20 s each on 4 vCPUs (AMD EPYC).", "PBEsol+U relaxation (17 atoms, 120 k-points, spin-polarised, 7 steps): 26 s on 16 vCPUs (AMD EPYC).", "PBEsol+U single point with band energies, 2 runs (17 atoms, 245 k-points, spin-polarised): 20 s (bands at 89 k-points) and 22 s (bands at 368 k-points) on 16 vCPUs (AMD EPYC).", "PBEsol+U DFPT Γ-point phonons, permittivity and Born charges with their ground state (17 atoms, 245 k-points, 384-point k-mesh for the field's response in a reduced basis, spin-polarised): 71 min on 16 vCPUs (AMD EPYC).", "Together these used 40 vCPU-hours."]}}